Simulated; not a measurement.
{"series": "Core levels of the products of the adsorption of SiCl2 on bare silicides and aluminides", "what_changes": "the compound", "about": "These values are gathered from the members' own records, and the series may have further members that aren't given here. A pair of members is compared in the methods that have both. The methods disagree on it if two put it in opposite orders, each by more than any stated margin, and it's otherwise too close to tell if one is within that margin. Signs are counted likewise. A percentage is null where the mean size is within the margin. Agreement between methods doesn't show that they're right.", "quantities": [{"quantity": "Si 2p3/2 binding energy from the Fermi level, in eV", "methods_and_checks": ["Plane-wave PAW DFT in VASP 6.6.1, as the difference of total energies with and without a core hole, corrected on a surface for the hole's periodic images. Each functional takes the same structure, which r²SCAN+rVV10 in our DFT code relaxed, mostly from a learned potential's proposal. Each element's binding energies are tied to one measured line, so the functionals' agreement on their size shows little, and it's their changes between members that test them. The runs have a frozen core, and on our test molecules r²SCAN's 2p shifts of Al, Si, P and S were on average 6 to 7% larger than all-electron PySCF's, by up to 0.6 eV, and some metals' were off by as large a share or more. A small shift whose initial- and final-state parts nearly cancel can be off by a larger one. A member with unlike atoms of an element gives the sort that its note names. Unless the quantity names an element, that atom can be of another element from one member to the next, as the one that binds comes first. Outside metals each face has its own zero, its vacuum level, so a change of binding energy between faces includes that of their potentials, and spectra wouldn't show it as it stands. Members can differ in their site and coverage, and their own records have the known errors."], "members": [{"member": "bare C54-TiSi₂(001)", "note": "2p3/2 of Si, bonded to 2 Si and 2 Ti of the surface; its sort is unchecked against measurements", "r²SCAN": 98.22, "RPBE": 98.34, "PBEsol": 98.52}, {"member": "bare NiSi(010), in the setting Pnma, whose b is the shortest axis", "note": "2p3/2 of Si in ClSi, bonded to Cl, and to Ni and 2 Si of the surface; its sort is unchecked against measurements", "r²SCAN": 99.75, "RPBE": 99.8, "PBEsol": 99.9}, {"member": "bare RuAl(110)", "note": "2p3/2 of Si in ClSi, bonded to Cl, and to 2 Ru and Al of the surface; its sort is unchecked against measurements", "r²SCAN": 99.63, "RPBE": 99.67, "PBEsol": 99.78}], "agreement": {"margin": 0.1, "all methods": {"on_each_member's_sign": {"agree": 3, "disagree": 0}, "on_each_pair's_order": {"agree": 3, "disagree": 0}}, "RPBE against r²SCAN": {"on_each_member's_sign": {"agree": 3, "disagree": 0}, "on_each_pair's_order": {"agree": 3, "disagree": 0}, "mean_difference": 0.07, "mean_absolute_difference_as_percent_of_the_mean_size": 0.1, "mean_absolute_difference_in_changes_between_members_as_percent_of_their_mean_size": 5.2}, "PBEsol against r²SCAN": {"on_each_member's_sign": {"agree": 3, "disagree": 0}, "on_each_pair's_order": {"agree": 3, "disagree": 0}, "mean_difference": 0.2, "mean_absolute_difference_as_percent_of_the_mean_size": 0.2, "mean_absolute_difference_in_changes_between_members_as_percent_of_their_mean_size": 9.8}}}, {"quantity": "shift from free SiCl2's Si bonded to 2 Cl, in eV", "methods_and_checks": ["Plane-wave PAW DFT in VASP 6.6.1, as the difference of total energies with and without a core hole, corrected on a surface for the hole's periodic images. Each functional takes the same structure, which r²SCAN+rVV10 in our DFT code relaxed, mostly from a learned potential's proposal. Each element's binding energies are tied to one measured line, so the functionals' agreement on their size shows little, and it's their changes between members that test them. The runs have a frozen core, and on our test molecules r²SCAN's 2p shifts of Al, Si, P and S were on average 6 to 7% larger than all-electron PySCF's, by up to 0.6 eV, and some metals' were off by as large a share or more. A small shift whose initial- and final-state parts nearly cancel can be off by a larger one. A member with unlike atoms of an element gives the sort that its note names. Unless the quantity names an element, that atom can be of another element from one member to the next, as the one that binds comes first. Outside metals each face has its own zero, its vacuum level, so a change of binding energy between faces includes that of their potentials, and spectra wouldn't show it as it stands. Members can differ in their site and coverage, and their own records have the known errors."], "members": [{"member": "bare C54-TiSi₂(001)", "note": "2p3/2 of Si, bonded to 2 Si and 2 Ti of the surface; counted from free SiCl2's Si bonded to 2 Cl; its sort is unchecked against measurements", "r²SCAN": -7.25, "RPBE": -7.07, "PBEsol": -6.86}, {"member": "bare NiSi(010), in the setting Pnma, whose b is the shortest axis", "note": "2p3/2 of Si in ClSi, bonded to Cl, and to Ni and 2 Si of the surface; counted from free SiCl2's Si bonded to 2 Cl; its sort is unchecked against measurements", "r²SCAN": -4.76, "RPBE": -4.73, "PBEsol": -4.6}, {"member": "bare RuAl(110)", "note": "2p3/2 of Si in ClSi, bonded to Cl, and to 2 Ru and Al of the surface; counted from free SiCl2's Si bonded to 2 Cl; its sort is unchecked against measurements", "r²SCAN": -4.85, "RPBE": -4.82, "PBEsol": -4.65}], "agreement": {"margin": 0.1, "all methods": {"on_each_member's_sign": {"agree": 3, "disagree": 0}, "on_each_pair's_order": {"agree": 2, "disagree": 0, "too_close_to_tell": 1}}, "RPBE against r²SCAN": {"on_each_member's_sign": {"agree": 3, "disagree": 0}, "on_each_pair's_order": {"agree": 2, "disagree": 0, "too_close_to_tell": 1}, "mean_difference": 0.08, "mean_absolute_difference_as_percent_of_the_mean_size": 1.4, "mean_absolute_difference_in_changes_between_members_as_percent_of_their_mean_size": 6.0}, "PBEsol against r²SCAN": {"on_each_member's_sign": {"agree": 3, "disagree": 0}, "on_each_pair's_order": {"agree": 2, "disagree": 0, "too_close_to_tell": 1}, "mean_difference": 0.25, "mean_absolute_difference_as_percent_of_the_mean_size": 4.4, "mean_absolute_difference_in_changes_between_members_as_percent_of_their_mean_size": 9.2}}}, {"quantity": "Cl 2p3/2 binding energy from the Fermi level, in eV", "methods_and_checks": ["Plane-wave PAW DFT in VASP 6.6.1, as the difference of total energies with and without a core hole, corrected on a surface for the hole's periodic images. Each functional takes the same structure, which r²SCAN+rVV10 in our DFT code relaxed, mostly from a learned potential's proposal. Each element's binding energies are tied to one measured line, so the functionals' agreement on their size shows little, and it's their changes between members that test them. The runs have a frozen core, and on our test molecules r²SCAN's 2p shifts of Al, Si, P and S were on average 6 to 7% larger than all-electron PySCF's, by up to 0.6 eV, and some metals' were off by as large a share or more. A small shift whose initial- and final-state parts nearly cancel can be off by a larger one. A member with unlike atoms of an element gives the sort that its note names. Unless the quantity names an element, that atom can be of another element from one member to the next, as the one that binds comes first. Outside metals each face has its own zero, its vacuum level, so a change of binding energy between faces includes that of their potentials, and spectra wouldn't show it as it stands. Members can differ in their site and coverage, and their own records have the known errors."], "members": [{"member": "bare C54-TiSi₂(001)", "note": "2p3/2 of Cl, bonded to Ti of the surface; its sort is unchecked against measurements", "r²SCAN": 197.96, "RPBE": 197.99, "PBEsol": 198.04}, {"member": "bare NiSi(010), in the setting Pnma, whose b is the shortest axis", "note": "2p3/2 of Cl, bonded to Si of the surface; its sort is unchecked against measurements", "r²SCAN": 198.6, "RPBE": 198.61, "PBEsol": 198.62}, {"member": "bare RuAl(110)", "note": "2p3/2 of Cl, bonded to Al and 2 Ru of the surface; its sort is unchecked against measurements", "r²SCAN": 198.82, "RPBE": 198.88, "PBEsol": 198.95}], "agreement": {"margin": 0.1, "all methods": {"on_each_member's_sign": {"agree": 3, "disagree": 0}, "on_each_pair's_order": {"agree": 3, "disagree": 0}}, "RPBE against r²SCAN": {"on_each_member's_sign": {"agree": 3, "disagree": 0}, "on_each_pair's_order": {"agree": 3, "disagree": 0}, "mean_difference": 0.0333, "mean_absolute_difference_as_percent_of_the_mean_size": 0.0, "mean_absolute_difference_in_changes_between_members_as_percent_of_their_mean_size": 5.8}, "PBEsol against r²SCAN": {"on_each_member's_sign": {"agree": 3, "disagree": 0}, "on_each_pair's_order": {"agree": 3, "disagree": 0}, "mean_difference": 0.0767, "mean_absolute_difference_as_percent_of_the_mean_size": 0.0, "mean_absolute_difference_in_changes_between_members_as_percent_of_their_mean_size": 12.8}}}, {"quantity": "shift from free SiCl2's Cl bonded to Si, in eV", "methods_and_checks": ["Plane-wave PAW DFT in VASP 6.6.1, as the difference of total energies with and without a core hole, corrected on a surface for the hole's periodic images. Each functional takes the same structure, which r²SCAN+rVV10 in our DFT code relaxed, mostly from a learned potential's proposal. Each element's binding energies are tied to one measured line, so the functionals' agreement on their size shows little, and it's their changes between members that test them. The runs have a frozen core, and on our test molecules r²SCAN's 2p shifts of Al, Si, P and S were on average 6 to 7% larger than all-electron PySCF's, by up to 0.6 eV, and some metals' were off by as large a share or more. A small shift whose initial- and final-state parts nearly cancel can be off by a larger one. A member with unlike atoms of an element gives the sort that its note names. Unless the quantity names an element, that atom can be of another element from one member to the next, as the one that binds comes first. Outside metals each face has its own zero, its vacuum level, so a change of binding energy between faces includes that of their potentials, and spectra wouldn't show it as it stands. Members can differ in their site and coverage, and their own records have the known errors."], "members": [{"member": "bare C54-TiSi₂(001)", "note": "2p3/2 of Cl, bonded to Ti of the surface; counted from free SiCl2's Cl bonded to Si; its sort is unchecked against measurements", "r²SCAN": -4.41, "RPBE": -4.4, "PBEsol": -4.26}, {"member": "bare NiSi(010), in the setting Pnma, whose b is the shortest axis", "note": "2p3/2 of Cl, bonded to Si of the surface; counted from free SiCl2's Cl bonded to Si; its sort is unchecked against measurements", "r²SCAN": -2.82, "RPBE": -2.92, "PBEsol": -2.79}, {"member": "bare RuAl(110)", "note": "2p3/2 of Cl, bonded to Al and 2 Ru of the surface; counted from free SiCl2's Cl bonded to Si; its sort is unchecked against measurements", "r²SCAN": -2.56, "RPBE": -2.59, "PBEsol": -2.4}], "agreement": {"margin": 0.1, "all methods": {"on_each_member's_sign": {"agree": 3, "disagree": 0}, "on_each_pair's_order": {"agree": 3, "disagree": 0}}, "RPBE against r²SCAN": {"on_each_member's_sign": {"agree": 3, "disagree": 0}, "on_each_pair's_order": {"agree": 3, "disagree": 0}, "mean_difference": -0.04, "mean_absolute_difference_as_percent_of_the_mean_size": 1.4, "mean_absolute_difference_in_changes_between_members_as_percent_of_their_mean_size": 5.9}, "PBEsol against r²SCAN": {"on_each_member's_sign": {"agree": 3, "disagree": 0}, "on_each_pair's_order": {"agree": 3, "disagree": 0}, "mean_difference": 0.113, "mean_absolute_difference_as_percent_of_the_mean_size": 3.5, "mean_absolute_difference_in_changes_between_members_as_percent_of_their_mean_size": 7.0}}}, {"quantity": "shift from the substrate's own line, of a surface atom that the species has changed, in eV", "methods_and_checks": ["Plane-wave PAW DFT in VASP 6.6.1, as the difference of total energies with and without a core hole, corrected on a surface for the hole's periodic images. Each functional takes the same structure, which r²SCAN+rVV10 in our DFT code relaxed, mostly from a learned potential's proposal. Each element's binding energies are tied to one measured line, so the functionals' agreement on their size shows little, and it's their changes between members that test them. The runs have a frozen core, and on our test molecules r²SCAN's 2p shifts of Al, Si, P and S were on average 6 to 7% larger than all-electron PySCF's, by up to 0.6 eV, and some metals' were off by as large a share or more. A small shift whose initial- and final-state parts nearly cancel can be off by a larger one. A member with unlike atoms of an element gives the sort that its note names. Unless the quantity names an element, that atom can be of another element from one member to the next, as the one that binds comes first. Outside metals each face has its own zero, its vacuum level, so a change of binding energy between faces includes that of their potentials, and spectra wouldn't show it as it stands. Members can differ in their site and coverage, and their own records have the known errors."], "members": [{"member": "bare C54-TiSi₂(001)", "note": "2p3/2 of surface Ti bonded to 8 Si, and to Cl of the species; its sort is unchecked against measurements", "r²SCAN": 0.88, "RPBE": 0.81, "PBEsol": 0.81}, {"member": "bare NiSi(010), in the setting Pnma, whose b is the shortest axis", "note": "2p3/2 of surface Ni bonded to 4 Si, and to Si of the species; its sort is unchecked against measurements", "r²SCAN": -0.42, "RPBE": -0.42, "PBEsol": -0.43}, {"member": "bare RuAl(110)", "note": "2p3/2 of surface Al bonded to 6 Ru and 4 Al, and to Cl and Si of the species; its sort is unchecked against measurements", "r²SCAN": 1.0, "RPBE": 0.95, "PBEsol": 0.95}], "agreement": {"margin": 0.1, "all methods": {"on_each_member's_sign": {"agree": 3, "disagree": 0}, "on_each_pair's_order": {"agree": 3, "disagree": 0}}, "RPBE against r²SCAN": {"on_each_member's_sign": {"agree": 3, "disagree": 0}, "on_each_pair's_order": {"agree": 3, "disagree": 0}, "mean_difference": -0.04, "mean_absolute_difference_as_percent_of_the_mean_size": 5.2, "mean_absolute_difference_in_changes_between_members_as_percent_of_their_mean_size": 4.9}, "PBEsol against r²SCAN": {"on_each_member's_sign": {"agree": 3, "disagree": 0}, "on_each_pair's_order": {"agree": 3, "disagree": 0}, "mean_difference": -0.0433, "mean_absolute_difference_as_percent_of_the_mean_size": 5.7, "mean_absolute_difference_in_changes_between_members_as_percent_of_their_mean_size": 4.2}}}]}